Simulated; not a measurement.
{"formula": "CaF2", "space_group": "Fm-3m", "property": "relaxed structure and ground state", "method": {"name": "revPBE", "program": "dft", "in_general": "The crystal is relaxed with density functional theory in a plane-wave PAW code, using revPBE, a GGA functional, with spin. DFT starts from a learned potential's guess (PET-MAD or PET-OMat) where that lies near the starting structure, and from the starting structure too where the guess goes far. A few collinear magnetic orders are tried wherever a moment survives, and the relaxation keeps the starting symmetry unless such an order lowers it. All this is at 0 K, for perfectly ordered crystals, without zero-point energy, spin–orbit coupling, a Hubbard U or long-range dispersion forces."}, "values": {"volume_Å3_per_atom": 14.53, "density_g_per_cm3": 2.97, "formation_energy_eV_per_atom": -3.785, "band_gap_eV": 7.19, "least_direct_gap_eV": 7.43, "magnetic_order": "none"}, "structure": {"cell": {"a": 5.587}, "sites": [["Ca", "4a", 0, 0, 0], ["F", "8c", 0.25, 0.25, 0.25]], "relaxed_in": "revPBE", "starting_structure": "a measured one from the Crystallography Open Database", "before_relaxation": {"space_group": "Fm-3m", "cell": {"a": 5.463}, "sites": [["Ca", "4a", 0, 0, 0], ["F", "8c", 0.25, 0.25, 0.25]]}}, "measured": ["Measured at 298 K: a = 5.463 Å (Schreyer et al., Journal of Applied Crystallography, 2014; COD 2300449). The relaxed volume is 7.0% larger."], "notes_on_the_results": {"notes": ["Relaxed CaF₂: space group Fm-3m, 3 atoms in the primitive cell, 14.53 Å³ per atom, 2.97 g/cm³", "Neighbours: Ca has 8 F at 2.42 Å [CaF₈ cube]. F has 4 Ca at 2.42 Å. The shortest Ca–Ca distance is 3.95 Å.", "Formation energy: −3.785 eV per atom, from fcc Ca (space group Fm-3m) and F₂ molecules.", "Magnetism: no moments survive from a start with parallel spins.", "Band gap (revPBE): 7.19 eV, indirect, from X to Γ. The least direct gap is 7.43 eV, at Γ."]}, "run_times": {"this_calculation": ["revPBE single point, 2 runs (3 atoms): 1 s (1,024 k-points) and 2 s (6×6×6 k-mesh, spin-polarised) on 4 vCPUs (Intel Xeon).", "revPBE relaxation (3 atoms, 6×6×6 k-mesh, 5 steps): 4 s on 4 vCPUs (Intel Xeon).", "revPBE single point with band energies, 2 runs (3 atoms, 6×6×6 k-mesh): 2 s (bands at 68 k-points) and 2 s (bands at 12 k-points) on 4 vCPUs (Intel Xeon).", "Together these used 44 vCPU-seconds."]}}